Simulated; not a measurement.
{"formula": "FeMoO4", "space_group": "P2_1/c", "property": "effective masses", "method": {"name": "r²SCAN+U without spin–orbit coupling or phonons, as the bare bands' conductivity masses, averaged over each edge's carriers at 300 K", "program": "The DFT code and BoltzTraP2 26.3.1"}, "notes": ["A carrier's mass is the harmonic mean over directions.", "The distance to the next band is the least at one k-point, among the states within 0.1 eV of the edge.", "The masses are averaged over magnetic domains.", "The moments are held in their order, which a real crystal may have lost at 300 K. Another order, even of nearly the same energy, can halve or double a heavy mass.", "Values are capped at 50 mₑ. A heavier mass is only rough, and the interpolation's noise can make it far too light.", "These masses can depend strongly on the U, and with the same U two codes differed by a quarter in one of our tests. Real carriers in such a crystal may hop as small polarons, which are left out.", "The remaining notes are on the crystal's structure and ground state.", "In our tests on oxides, the gap in r²SCAN with a U missed measured ones by 0.5 eV on average, and was about as often too wide as too narrow.", "r²SCAN+U can choose the wrong magnetic order, or give one to a crystal that really has none."], "caution": "Some of these results are doubtful; see the notes after them.", "values": {"electron_mass_mₑ": 13, "electron_masses_by_direction_mₑ": {"at 9° from a": 9.2, "along b": 11, "at 9° from the normal to the ab plane": 24}, "electron_density_of_states_mass_mₑ": 12, "effective_density_of_conduction_states_at_300_K_per_cm3": 1e+21, "distance_to_the_next_conduction_band_of_its_spin_eV": 0.0, "hole_mass_mₑ": 28, "hole_masses_by_direction_mₑ": {"at 7° from the normal to the ab plane": 11, "along b": "over 50", "at 7° from a": "over 50"}, "hole_density_of_states_mass_mₑ": 14, "effective_density_of_valence_states_at_300_K_per_cm3": 1.3e+21, "distance_to_the_next_valence_band_of_its_spin_eV": 0.0}, "structure": {"cell": {"a": 5.48, "b": 8.61, "c": 8.156, "beta": 122.52}, "sites": [["Fe", "4e", 0.1536, 0.0487, 0.3839], ["Mo", "4e", 0.3567, 0.6895, 0.6044], ["O", "4e", 0.1338, 0.6396, 0.0409], ["O", "4e", 0.1945, 0.5638, 0.4049], ["O", "4e", 0.3006, 0.25, 0.8393], ["O", "4e", 0.3991, 0.5938, 0.8129]], "relaxed_in": "r²SCAN+U (U = 2.5 eV on Fe and 2.7 eV on Mo)", "starting_structure": "a calculated one from the Alexandria database"}, "ground_state": {"method": "r²SCAN+U", "program": "dft", "energy_above_hull_meV_per_atom": 34, "magnetic_order": "antiferromagnetic"}, "notes_on_the_results": {"notes": ["Holes: 11.3 mₑ at 7° from the normal to the ab plane, 110 along b and 120 at 7° from a, with a harmonic mean of 28.2. Their density-of-states mass, with all bands and valleys, is 13.9 mₑ. At the edge's own wavevector, the next band of its spin lies 0.04 eV lower. Among the states within 0.1 eV of the edge, that vertical distance falls to zero.", "The magnetic cell is twice as large as the crystal's primitive cell. That folds the bands, so the next band can be the same one, brought from another wavevector.", "The remaining notes are on the crystal's structure and ground state.", "Another structure of this formula, one built by analogy with a form of MnMoO₄, in space group P2/c, lies 26 meV per atom below the crystal.", "Another structure of this formula, one from the Materials Project in space group P-1, lies 14 meV per atom below the crystal."], "on_the_method": {"known_error": "We have no test on magnets or on bands as narrow as its electrons' and holes', whose masses depend strongly on the functional and the U, and whose real carriers often hop as small polarons."}}, "run_times": {"this_property": ["r²SCAN+U single point with band energies, 8 runs (48 atoms, 60 k-points, spin-polarised): from 2.0 min (bands at 1 k-point) to 7.2 min (bands at 160 k-points) on 16 vCPUs (Intel Xeon), summing to 37 min.", "BoltzTraP2, band interpolation and Boltzmann transport (48 atoms, 34 bands, 294 irreducible k-points): 14 s on 4 vCPUs (AMD EPYC).", "Together these used 9.9 vCPU-hours."]}}